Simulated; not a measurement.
{"formula": "LuNi2SiH", "space_group": "Cmcm", "property": "electric field gradients and quadrupole couplings", "method": {"name": "r²SCAN", "program": "our DFT code", "known_error": "In our tests on 74 crystals, 83 quadrupole couplings of various elements lay typically 10% from the measured ones, and within 25% four times in five, though small ones can be far off."}, "notes": ["The gradients are for atoms at rest. Vzz is the tensor's principal value of largest size. A coupling is the size of eQVzz/h, for the isotope's tabulated quadrupole moment Q (Stone, IAEA, INDC(NDS)-0833, 2021).", "Spin–orbit coupling is left out, which can move the gradients at and beside Lu. In our tests it moved some heavy elements' by next to nothing, and Bi's in Bi₂Se₃ by over half.", "The gradient at Ni is less sure than the known error says. In our repeats of gradients over 0.3 × 10²¹ V/m² that passed our other checks, our DFT code's and VASP's sizes differed by over a quarter at 17 of 48 sites of Ni and 12 of 44 of Ir, against 4% of all others.", "Our tests had no ²H."], "caution": "Some of these results are doubtful; see the notes after them.", "structure": {"cell": {"a": 3.67, "b": 9.913, "c": 6.587}, "sites": [["Lu", "4c", 0, 0.4392, 0.25], ["Ni", "8f", 0, 0.164, 0.057], ["Si", "4c", 0, 0.7222, 0.25], ["H", "4a", 0, 0, 0]], "relaxed_in": "r²SCAN", "starting_structure": "a guess, made by putting other elements into another crystal's structure, and relaxing or resizing it with learned potentials"}, "values": {"sites": {"Lu": {"Vzz_1e21_V_per_m2": -12.3, "asymmetry": 0.73, "isotope": "175Lu", "quadrupole_coupling_size_MHz": 1041, "highest_NQR_line_MHz": 211}, "Ni": {"Vzz_1e21_V_per_m2": -1.1, "asymmetry": 0.64, "isotope": "61Ni", "quadrupole_coupling_size_MHz": 4.3, "highest_NQR_line_MHz": 2.29}, "Si": {"Vzz_1e21_V_per_m2": 0.94, "asymmetry": 0.97}, "H": {"Vzz_1e21_V_per_m2": 0.9, "asymmetry": 0.02, "Vzz_axis": "towards a neighbouring Ni", "isotope": "2H", "quadrupole_coupling_size_MHz": 0.062, "highest_NQR_line_MHz": 0.047}}}, "ground_state": {"method": "r²SCAN", "program": "our DFT code", "energy_above_hull_meV_per_atom": 0, "magnetic_order": "none"}, "notes_on_the_results": {"notes": ["Among the atoms of H, Vzz lies along 2 different directions.", "At Lu, Ni and Si, a coarser mesh of k-points may change the gradient by up to a quarter, or by 0.04 × 10²¹ V/m² where it is small.", "Where the asymmetry is near 1, Vzz's sign and axis say little."]}, "run_times": {"this_property": ["Our DFT code, r²SCAN single point with electric field gradients, 2 runs (10 atoms): 19 s (3,240 k-points) and 33 s (1,728 k-points) on 16 vCPUs."]}}